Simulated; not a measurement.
{"formula": "Ca2Bi2Se5", "space_group": "P-3m1", "property": "point defect", "of": {"defect": "Bi vacancy"}, "method": {"name": "r²SCAN+rVV10 supercell at one k-point, searched from several starting structures in PBEsol, corrected for its size, and set against HSE06's band edges", "program": "VASP 6.6.1, with our DFT code for the band edges and the permittivity, and pydefect 0.10.1 for the correction"}, "notes": ["Charges from +3 to −3 were calculated, in a supercell of 63 atoms whose images lie 11.0 Å apart. There, at one mean-value k-point, away from Γ, VASP relaxed 39 defect structures with PBEsol, and then, with r²SCAN+rVV10, the best at each charge that the defect held. A relaxation stops, often at its first step in the second functional, once it is predicted to gain under 4 meV more in the first or 8 meV in the second, and that gain is counted. One that runs out of steps may have up to 50 meV left. The size correction (after Kumagai and Oba) uses a static permittivity of 12 to 37 by axis.", "At a charge of −1 or above, the vacancy's holes can bond the anions around it in many ways. So further starting structures brought those anions together, or moved one towards the empty site. The most promising new structures, if any, were also relaxed in r²SCAN+rVV10, and count where it finds them clearly lower. A still lower one isn't ruled out.", "Only the nearest neighbours are listed, so longer bonds may be left out.", "The remaining notes are on the crystal's structure and ground state.", "The ground state's two gaps alone don't show whether spin–orbit coupling has inverted the bands.", "Without spin–orbit coupling, the gap in r²SCAN+rVV10 of a compound of Pb, Bi or Po can be far wider than the real one, as it is in PbTe and Bi₂Te₃.", "With spin–orbit coupling a gap in r²SCAN+rVV10 is usually too narrow, unless the bands are inverted, so it needn't be nearer the real one than the gap without."], "caution": "Some of these results are doubtful; see the notes after them.", "structure": {"cell": {"a": 4.163, "c": 16.638}, "sites": [["Ca", "2d", "1/3", "2/3", 0.1027], ["Bi", "2c", 0, 0, 0.3227], ["Se", "1a", 0, 0, 0], ["Se", "2d", "1/3", "2/3", 0.4147], ["Se", "2d", "1/3", "2/3", 0.7955]], "relaxed_in": "r²SCAN+rVV10", "starting_structure": "a calculated one, made by putting other elements into a structure from the Materials Project or the Crystallography Open Database and relaxing it with the learned potential PET-OMat"}, "values": {"host_band_gap_eV": 1.44, "stable_charges": [1, -3], "further_charges_may_be_stable": true, "transition_levels": [{"charges": "+1/-3", "above_valence_band_eV": 0.54, "below_conduction_band_eV": 0.9}], "formation_energy_with_fermi_level_at_valence_band_top_eV": {"+1": 1.22, "0": 2.25, "-1": 2.77, "-3": 3.38}, "formation_energy_with_fermi_level_in_mid_gap_eV": 1.22, "growth_for_these_energies": {"favours_the_defect": "most", "chemical_potentials_from_elements_at_0_K_eV": {"Bi": -1.1}, "in_equilibrium_with": ["the phases into which the crystal would decompose, in its place", "elemental Se", "solid Bi₂Se₃ from the Materials Project"]}, "opposite_growth": {"chemical_potentials_from_elements_at_0_K_eV": {"Bi": 0.0}, "in_equilibrium_with": ["the phases into which the crystal would decompose, in its place", "elemental Bi"], "adds_to_formation_energy_eV": 1.1}, "capture_of_a_carrier": {"charge_before": 0, "captures": "hole", "zero_phonon_line_eV": 1.03, "relaxation_energy_eV": 0.53, "mean_phonon_energy_meV": 13, "huang_rhys_factor": 41.6, "classical_barrier_to_nonradiative_capture_eV": 0.12, "emission_peak_if_radiative_eV": 0.5, "emission_width_at_300_K_eV": 0.39}}, "ground_state": {"method": "r²SCAN+rVV10", "program": "our DFT code", "energy_above_hull_meV_per_atom": 15, "magnetic_order": "none"}, "notes_on_the_results": {"notes": ["Aligned by the mean electrostatic potential, HSE06's valence-band top lies 0.20 eV below r²SCAN+rVV10's, and its conduction-band bottom 0.05 eV above r²SCAN+rVV10's, whose gap is 1.19 eV with the supercell's settings. These values leave out spin–orbit coupling, which narrows the ground state's gap by 0.69 eV. Unless it is said below, a deep level stays put while those edges move, so its depth changes by that edge's shift.", "The level (+1/−3) takes more than one electron at once (negative U), and there the charge 0 lies 0.49 eV higher, −1 lies 0.47 eV higher and −2 lies 0.24 eV higher with its hole self-trapped (and its self-interaction taken out).", "At a charge of −3, its 6 nearest Se (at first 2.85 to 3.11 Å away) move about 0.05 Å outwards. At a charge of +1, one Se atom nearby moves 2.6 Å, into the empty site, and then has 2 Se at 2.42 Å.", "At a charge of −1 it or the atoms near it can rearrange, but the best such structure that was found misses being stable by 0.47 eV where it comes nearest: one Se atom nearby moves 1.1 Å towards the site, and then has 1 Se at 2.38 Å and 1 Bi at 2.85 Å, while one other Se atom moves 0.7 Å towards the site.", "These energies put the crystal 15 meV per atom above its competing phases of other formulas, which is within the functional's error, so it is taken as level with them, which narrows the chemical potentials' range or fixes them.", "At a charge of 0 the defect can capture a hole from the valence-band top, which frees 1.03 eV. The atoms then move, by 7.0 amu^½ Å in mass-weighted distance, and give 0.53 eV to phonons, so the emission peaks at 0.50 eV. Of that relaxation, 0.11 eV is the correction for the cell's size, mostly for the ions' polarisation beyond it. The motion and its forces are only those within the cell. By the forces that set off that motion, the phonons' mean energy is 13 meV, and so the Huang–Rhys factor is 42. That makes the band 0.19 eV wide at half its height in the cold, and 0.39 eV at 300 K. The two states' parabolas cross 0.12 eV up, which is the classical barrier to capture without light. Any error in HSE06's gap passes into these energies. This capture is at the level (+1/0), 1.03 eV above the valence-band top and 0.41 eV below the conduction-band bottom. That isn't among the levels above, since the state at a charge of 0 misses being stable by 0.49 eV where it comes nearest. In that state, with one unpaired electron and 44% of the atoms' spin on one Bi, one Se atom nearby moves 2.6 Å, into the empty site, and then has 2 Se at 2.40 Å. Stiff modes rule the phonons' mean energy, so the Huang–Rhys factor is a lower bound. In our tests in GaN, this method's emission peaks were 0.15 to 0.9 eV too low.", "With the Fermi level at the conduction-band bottom, Ca on Bi's site and a distant vacancy of Ca together cost 1.2 eV less, so there this vacancy may turn into such a pair.", "With the Fermi level at the valence-band top, the formation energy is 3.08 eV at a charge of −2. By these runs that charge is never stable.", "With the Fermi level less than 0.31 eV below the conduction-band bottom its energy is below zero, so it would form until it had pushed the Fermi level back."], "on_the_method": {"known_error": "This sort of defect wasn't checked systematically, but donors' levels deeper than 0.1 eV were 0.4 eV from measured ones on average, and anion vacancies' 0.6 eV; formation energies were 0.5 eV off for Schottky and Frenkel pairs, nearly all in halides, and a like calculation of neutral oxygen vacancies was 0.8 eV off."}}, "run_times": {"this_property": ["Our DFT code, r²SCAN single point, 2 runs (9 atoms): 6 s (36 k-points) and 13 s (225 k-points) on 4 vCPUs (AMD EPYC).", "Our DFT code, r²SCAN single point with band energies, 2 runs (9 atoms, 36 k-points): 7 s (bands at 5 k-points) and 18 s (bands at 59 k-points) on 4 vCPUs (AMD EPYC).", "Our DFT code, HSE06 single point (9 atoms, 98 k-points): 47 s on 16 vCPUs (AMD EPYC).", "Our DFT code, r²SCAN single point with band energies (9 atoms, 98 k-points, bands at 4 k-points): 9 s on 4 vCPUs (AMD EPYC).", "Our DFT code, r²SCAN DFPT Γ-point phonons, permittivity and Born charges with their ground state (9 atoms, 144 k-points, further k-points of its own for the field's response): 55 s on 16 vCPUs (AMD EPYC).", "pydefect, finite-size charge corrections, 50 runs: 2 to 5 s each on 4 vCPUs, summing to 2.3 min.", "Its runs, timed or not, include those on the perfect crystal, and any on an element, but not those behind its hull of competing phases."]}}